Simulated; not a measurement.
{"formula": "Sr2PdCuAs4", "space_group": "Amm2", "property": "relaxed structure and formation energy", "method": {"name": "r²SCAN", "program": "dft", "known_error": "On compounds other than oxides and halides in our tests, it missed measured formation enthalpies by 0.06 eV per atom and volumes by 1.6% on average. Its competing phases and elements may have used any of our builds. Put on one zero, their energies agreed within 0.13 meV per atom in nine of ten, but about one magnetic run in fifty ended in another state."}, "notes": ["A learned potential took the relaxation's first steps, and DFT finished it. No distortion of lower symmetry was looked for, except any that an order of spins or orbitals brings, so the crystal may be unstable against one.", "The hull is built from a list of measured and predicted phases of these elements, in the same method. Most of those were relaxed by a learned potential and then loosely by DFT, which in a few left the potential's cell as it was.", "In our tests the cohesive energies of 22 transition metals missed by 0.4 eV per atom on average, and a compound carries its elements' errors in proportion.", "The states at the Fermi level are averaged over about 0.1 eV.", "A label such as Sr1 counts that element's sites, in the structure's order.", "The formation energy is relative to fcc Sr (ferromagnetic in r²SCAN, unlike the real metal; the moments lower that metal by about 8 meV per Sr atom), fcc Pd (ferromagnetic in r²SCAN, unlike the real metal; the moments lower that metal by about 10 meV per Pd atom), fcc Cu and black As (not its usual form).", "Our list of phases has no other structure of this formula, so none was compared."], "structure": {"cell": {"a": 4.606, "b": 4.471, "c": 16.806}, "sites": [["Sr", "2a", 0, 0, 0], ["Sr", "2b", 0.5, 0, 0.2117], ["Pd", "2a", 0, 0, 0.7912], ["Cu", "2b", 0.5, 0, 0.4252], ["As", "2a", 0, 0, 0.361], ["As", "2a", 0, 0, 0.6393], ["As", "2b", 0.5, 0, 0.5704], ["As", "2b", 0.5, 0, 0.8572]], "relaxed_in": "r²SCAN", "before_relaxation": {"source": "a calculated one from the Open Quantum Materials Database", "space_group": "Amm2", "cell": {"a": 4.659, "b": 4.47, "c": 16.926}, "sites": [["Sr", "2a", 0, 0, 0], ["Sr", "2b", 0.5, 0, 0.2119], ["Pd", "2a", 0, 0, 0.7894], ["Cu", "2b", 0.5, 0, 0.4265], ["As", "2a", 0, 0, 0.3615], ["As", "2a", 0, 0, 0.6387], ["As", "2b", 0.5, 0, 0.5714], ["As", "2b", 0.5, 0, 0.8564]]}}, "values": {"formation_energy_eV_per_atom": -0.791, "energy_above_hull_meV_per_atom": 23, "cohesive_energy_eV_per_atom": 3.67, "band_gap_eV": 0.0, "states_at_fermi_level_per_eV_per_atom": 0.41, "unenhanced_sommerfeld_coefficient_mJ_per_K2_per_mol_of_atoms": 0.97, "density_g_per_cm3": 6.19, "volume_Å3_per_atom": 21.63, "magnetic_order": "none", "dimensions_of_bonding": 3, "is_polar": true, "nearest_neighbours_Å": {"Cu–As": 2.44, "Pd–As": 2.52, "Sr–As": 3.23}, "neighbours": {"Sr1": "10 As at 3.23 to 3.42 Å", "Sr2": "10 As at 3.26 to 3.43 Å", "Pd": "5 As (2 at 2.52, 1 at 2.55 and 2 at 2.56 Å) [distorted PdAs₅ square pyramid]", "Cu": "5 As (1 at 2.44, 2 at 2.51 and 2 at 2.54 Å) [distorted CuAs₅ square pyramid]", "As1 and As4": "2 Pd at 2.52 to 2.56 Å, 2 Cu at 2.51 to 2.54 Å and 4 Sr at 3.23 to 3.41 Å", "As2": "1 Pd at 2.55 Å, 2 As at 2.58 Å and 6 Sr (2 at 3.24 and 4 at 3.43 Å)", "As3": "1 Cu at 2.44 Å, 2 As at 2.58 Å and 6 Sr (2 at 3.26 and 4 at 3.42 Å)"}, "shortest_distances_of_other_pairs_Å": {"Sr–Cu": 3.45, "Sr–Pd": 3.48, "Pd–Cu": 3.92}, "lowest_mixture_of_other_formulas": [{"formula": "SrCuAs", "space_group": "P6_3/mmc", "share_of_atoms": 0.375, "formation_energy_eV_per_atom": -0.944, "structure_is_from": "the Materials Project"}, {"formula": "SrPd4As6", "space_group": "C2/c", "share_of_atoms": 0.344, "formation_energy_eV_per_atom": -0.581, "structure_is_by_analogy": true}, {"formula": "SrAs3", "space_group": "C2/m", "share_of_atoms": 0.15, "formation_energy_eV_per_atom": -0.731, "structure_is_from": "the Materials Project"}, {"formula": "Sr3As4", "space_group": "Fdd2", "share_of_atoms": 0.131, "formation_energy_eV_per_atom": -1.151, "structure_is_from": "the Materials Project"}], "energy_above_that_mixture_meV_per_atom": 23}, "notes_on_the_results": {"notes": ["Through its 10 As, Sr1 shares faces with 6 Sr, 1 Pd and 4 Cu, edges with 8 Sr, and corners with 4 Sr and 6 Pd. Through its 10 As, Sr2 shares faces with 6 Sr, 4 Pd and 1 Cu, edges with 8 Sr, and corners with 4 Sr and 6 Cu. Through its 5 As, Pd shares faces with 5 Sr, edges with 4 Cu, and corners with 6 Sr and 4 Pd (Pd–As–Pd 125 to 129°). Through its 5 As, Cu shares faces with 5 Sr, edges with 4 Pd, and corners with 6 Sr and 4 Cu (Cu–As–Cu 126 to 130°).", "No moments survive from a start with parallel spins."]}, "run_times": {"relaxation_and_ground_state": ["The learned potential PET-MAD, first guess at the structure, which DFT may not use (8 atoms): 12 s on 4 vCPUs (AMD EPYC).", "r²SCAN single point, 4 runs (8 atoms): from 18 s (216 k-points, light settings) to 42 s (540 k-points) on 4 vCPUs (AMD EPYC), summing to 99 s.", "r²SCAN relaxation, 2 runs (8 atoms, 5 steps): 15 s (216 k-points) and 22 s (540 k-points) on 16 vCPUs (AMD EPYC).", "r²SCAN single point with band energies (8 atoms, 280 k-points, bands at 220 k-points): 16 s on 16 vCPUs (AMD EPYC).", "Together these used 22 vCPU-minutes."]}}